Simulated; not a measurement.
{"formula": "Ce6US12", "space_group": "R-3", "property": "band gap", "method": {"name": "HSE06, without phonons or spin–orbit coupling", "program": "dft", "known_error": "In our tests HSE06 gave no result for about one crystal in 500."}, "notes": ["The remaining notes are on the crystal's structure and ground state.", "r²SCAN leaves the 4f electron of trivalent Ce at the Fermi level, which can make an insulator a metal. A partly filled 4f shell has several states in r²SCAN, and a calculation can end in one that is up to 0.1 eV per atom above the lowest.", "A partly filled 5f shell has several states in r²SCAN, and a calculation can end in one that is up to 0.1 eV per atom above the lowest, with another gap and another ranking of the magnetic orders.", "The ground state's moments on uranium are the spins alone, without the orbital moments that spin–orbit coupling brings. The real moments on uranium, and their order, may be quite different, or they may vanish.", "r²SCAN+rVV10 can give a metal moments that are too large, or that the real one lacks, and can choose the wrong order."], "caution": "The crystal's structure or ground state is in some doubt; see the notes after the results.", "values": {"band_gap_eV": null}, "structure": {"cell": {"a": 12.23, "c": 11.515}, "sites": [["Ce", "18f", 0.0478, 0.2663, 0.6423], ["U", "3a", 0, 0, 0], ["S", "18f", 0.0337, 0.2195, 0.3966], ["S", "18f", 0.0494, 0.2038, 0.885]], "relaxed_in": "r²SCAN+rVV10", "starting_structure": "a calculated one from the Alexandria database"}, "ground_state": {"method": "r²SCAN+rVV10", "program": "dft", "energy_above_hull_meV_per_atom": 34, "band_gap_eV": 0.0, "band_gap_with_spin_orbit_eV": 0.0, "magnetic_order": "ferromagnetic", "kind_of_order_is_decided_in_this_method": false}, "notes_on_the_results": {"notes": ["HSE06 gave no result. The electrons did not reach self-consistency.", "The remaining notes are on the crystal's structure and ground state.", "The magnetic order is undecided, since the lowest states are too close to rank with confidence.", "The ground state's Fermi level lies less than 0.1 eV below a gap of about 0.4 eV, with 1 hole between them for every 19 atoms. r²SCAN puts the filled 5f levels of uranium too high and the empty ones too low, which can close a gap, and then makes its magnetic order unreliable."]}, "run_times": {"this_property": ["HSE06 single point with band energies, with its SCF unconverged, 2 runs (19 atoms, 54 k-points, bands at 5 k-points, spin-polarised): 2.0 to 2.8 min each on 32 vCPUs (Intel Xeon).", "PBEsol+U single point, with its SCF unconverged, 2 runs (19 atoms, 2×2×2 k-mesh, spin-polarised): 6.6 to 12 min each on 4 vCPUs (Intel Xeon).", "PBEsol+U single point, with its SCF unconverged (19 atoms, 2×2×2 k-mesh, spin-polarised): 3.5 min on 16 vCPUs (AMD EPYC).", "HSE06 single point, with its SCF unconverged, 2 runs (19 atoms, 54 k-points, spin-polarised): 4.1 to 7.0 min each on 32 vCPUs (Intel Xeon).", "PBEsol+U single point (19 atoms, 2×2×2 k-mesh, spin-polarised): 3.0 min on 4 vCPUs (Intel Xeon).", "Together these used 11 vCPU-hours."]}}